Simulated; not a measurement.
{"formula": "BaPr2NiO5", "space_group": "Immm", "property": "lattice thermal conductivity", "of": {"temperature_K": 600}, "method": {"name": "the phonons' Boltzmann equation with three-phonon, four-phonon and isotope scattering but none by spins, and wave-like tunnelling between branches, on forces from r²SCAN+U", "program": "Our DFT code, phono3py 4.13 and FourPhonon 1.3, with our own scripts for the force constants", "known_error": "In our tests near 300 K, some in PBEsol, crystals that were too anharmonic for this method or had imaginary modes came out at 0.3 to 4 times the measured value."}, "notes": ["Wavevectors q are in the reciprocal axes of the conventional cell.", "Our tests of these vibrations against measurement had no crystal with a partly filled 4f shell in the core.", "The remaining notes are on the crystal's structure and ground state.", "Pr is calculated as trivalent, with its 4f electrons held in the core, so their moment and levels are left out. Its PAW file is pslibrary's, regenerated with an added f projector that was set by agreement with VASP.", "Pr's filled 4f level can really lie above the anions' bands, and narrow the gap greatly.", "In our tests on oxides of divalent Mn or Ni, the gap in r²SCAN with a U was mostly too narrow, by up to 1.8 eV.", "r²SCAN+U can choose the wrong magnetic order, or give one to a crystal that really has none."], "caution": "Some of these results are doubtful; see the notes after them.", "structure": {"cell": {"a": 3.854, "b": 5.985, "c": 11.832}, "sites": [["Ba", "2a", 0, 0, 0], ["Pr", "4j", 0.5, 0, 0.2976], ["Ni", "2c", 0.5, 0.5, 0], ["O", "2d", 0.5, 0, 0.5], ["O", "8l", 0, 0.2418, 0.3571]], "relaxed_in": "r²SCAN+U (U = 2.4 eV on Ni)", "starting_structure": "a measured one from the Crystallography Open Database"}, "values": {"conductivity_W_per_m_K": null}, "ground_state": {"method": "r²SCAN+U", "program": "our DFT code", "energy_above_hull_meV_per_atom": 0, "magnetic_order_without_4f_moments": "antiferromagnetic"}, "notes_on_the_results": {"notes": ["The conductivity isn't settled, since at 600 K the calculated widths of its phonons are on average 21.3% of their frequencies, counting none as over 100%, and we trust this perturbation theory only up to 8%. Without four-phonon scattering, whose calculated rates are unsure once they are so high, the mean width would be 10.4%. The fitted force constants give no imaginary phonon.", "The solution itself came to 1.08 W/(m K), as a mean over directions. That and the figures below may be far off, and count as no values. In our tests, crystals that were too anharmonic mostly came out at 0.4 to 0.9 times their measured conductivities, but CuI at 4 times. The force constants were fitted to the forces in 66 randomly displaced supercells, with Born charges found by perturbation theory in our DFT code with PBEsol+U, on the crystal as relaxed in that, with a U of 6.2 eV on Ni.", "By direction, the solution came to 1.39 W/(m K) along a, 0.96 along b and 0.90 along c.", "The forces are those of the antiferromagnetic state that was calculated, at 0 K. Its spins then have less symmetry than the crystal, so the fit averages the force constants over their domains, and misses the harmonic forces by 0.7%. Heat that the spins carry is left out, and so is their scattering of phonons. That scattering would lower the lattice's part, above all where the spins are disordered. In our test at 300 K, MnF₂, MnO and MnTe, and NiO and Fe₂O₃ with a U, came out at 0.7 to 1.4 times their measured conductivities, but Cr₂O₃ at 3.4 times.", "The heat capacity is 2.62 MJ/(m³ K). In displacements as large as classical thermal motion's, the cubic forces are 22% of the harmonic ones. The strongest bonds set that figure, which says little of a loosely held atom. Over all the modes, most of which carry little heat, the phonons' widths are on average 21.3% of their frequencies, and would be 10.4% without four-phonon scattering. Four-phonon collisions make 33% of the scattering of those that carry the heat.", "Half of the heat is carried by phonons below 111 cm⁻¹, and nine tenths below 365, in a spectrum that reaches 705 and whose widest gap runs from 557 to 675. Half is carried by free paths of over 0.79 nm, in modes that hold 5.3% of the heat capacity. Half is carried by phonons that are faster than 2.4 km/s, and half by those that live longer than 0.40 ps. These medians follow whichever modes still carry the heat, so more scattering can raise them.", "By frequency, in steps of 50 cm⁻¹ from zero, the shares of the heat are 32, 16, 15, 8, 7, 7, 4, 3 and 3%, with 4% above 450. By branch, counted from the lowest at each wavevector, the first 6 carry 14, 19, 7, 4, 4 and 3%, and the other 21 together 49%.", "These are the 8 modes with the largest shares of the heat on this mesh of 1,170 wavevectors, each with its number of equivalent wavevectors, its frequency, speed and lifetime, and their joint share: branch 2 at q = (1/13, 0, 0), ×2, 22 cm⁻¹, 3.3 km/s, 17 ps, 3.8%; branch 1 at q = (1/13, 0, 0), ×2, 15 cm⁻¹, 2.3 km/s, 14 ps, 1.4%; branch 2 at q = (1/13, 0, 1/5), ×4, 28 cm⁻¹, 3.0 km/s, 4.5 ps, 1.3%; branch 2 at q = (0, 1/9, 0), ×2, 16 cm⁻¹, 2.5 km/s, 9.2 ps, 1.1%; branch 1 at q = (1/13, 0, 1/5), ×4, 21 cm⁻¹, 2.3 km/s, 5.7 ps, 1.0%; branch 2 at q = (0, 0, 1/5), ×2, 14 cm⁻¹, 2.4 km/s, 9.3 ps, 0.9%; branch 2 at q = (0, 1/9, 1/5), ×4, 28 cm⁻¹, 3.0 km/s, 3.0 ps, 0.8%; branch 3 at q = (0, 1/9, 1/5), ×4, 28 cm⁻¹, 3.1 km/s, 2.4 ps, 0.7%. The modes nearest Γ also stand for the longer waves that the mesh misses, so their shares, and those of the lowest frequencies, depend on the mesh. The four-phonon rates are sampled at random, so the lifetime and share of a mode that is scattered mostly that way can be far off.", "It would be 43% higher without four-phonon scattering, the same with one isotope of each element, and 1% lower by relaxation times, which treat every collision as resisting the flow. Tunnelling between modes gives 52% of it, or 0.56 W/(m K), which is left out of the shares of the heat above. Our own correction for the longest sound waves, which phono3py's mesh samples poorly, gives 3% of the conductivity. In grains of 100 nm, whose walls scatter every phonon, it is 1.06 W/(m K), or 98% as much. That includes 0.56 W/(m K) of tunnelling, which was calculated again with the walls' scattering added to the modes' widths. Of the heat in those grains, tunnelling aside, half is carried below 117 cm⁻¹ and nine tenths below 373, and the lowest three branches carry 39%. With tunnelling, the conductivity within such a grain is 1.34 W/(m K) along a, 0.95 along b and 0.89 along c. Tunnelling isn't calculated again for the mean values without four-phonon scattering and with one isotope of each element, but is held at 0.56 W/(m K).", "By the fitted force constants, the lowest optical mode at Γ is 15 cm⁻¹, moving the atoms mostly along a, with 75% of its kinetic energy on Ba and 17% on Pr; and the lowest mode of the waves that double the cell, at the zone-boundary point q = (0, 0, 1), is 4 cm⁻¹, moving the atoms mostly along a, with 99% of its kinetic energy on Ba. Under 40 cm⁻¹ the fit can be off by tens of cm⁻¹, and can hide a weak instability. A mode can be low because its atoms are heavy, so these shares needn't show which atom is held most loosely.", "At 600 K its phonons are strongly damped. Heat then also shifts their frequencies, which is left out, and can change the value by a third or more. The 4f levels of Pr, which scatter phonons and hold heat in a real crystal, are left out.", "In its harmonic spectrum, by frozen waves, a mode at Γ or on the zone's boundary is too soft, beside the calculation's noise, to be sure of its frequency or that it's real."]}, "run_times": {"this_property": ["Drawing of randomly displaced supercells: 2 s on 4 vCPUs (Intel Xeon).", "Our DFT code, r²SCAN+U single point, 66 runs (spin-polarised): from 11 s (54 atoms, 4 k-points) to 71 s (90 atoms, 2×2×2 k-mesh) on 16 vCPUs (AMD EPYC), summing to 24 min.", "Our DFT code, r²SCAN+U single point, 4 runs (54 atoms, 2 k-points, spin-polarised): 32 to 35 s each on 4 vCPUs (AMD EPYC), summing to 2.2 min.", "Our DFT code, PBEsol+U single point (18 atoms, 32 k-points, spin-polarised): 20 s on 4 vCPUs (AMD EPYC).", "Our DFT code, PBEsol+U single point (18 atoms, 160 k-points, spin-polarised): 21 s on 16 vCPUs (AMD EPYC).", "Our DFT code, PBEsol+U relaxation (18 atoms, 32 k-points, spin-polarised, 5 steps): 27 s on 16 vCPUs (AMD EPYC).", "Our DFT code, PBEsol+U single point with band energies, 3 runs (18 atoms, 160 k-points, spin-polarised): from 16 s (bands at 17 k-points) to 28 s (bands at 69 k-points) on 16 vCPUs (AMD EPYC), summing to 67 s.", "Our DFT code, PBEsol+U DFPT permittivity and Born charges with their ground state (18 atoms, 63 k-points, 192-point k-mesh for the field's response in a reduced basis, spin-polarised): 4.2 min on 16 vCPUs (AMD EPYC).", "phono3py and FourPhonon, phonon Boltzmann transport with three-phonon scattering and randomly sampled four-phonon processes, after a fit of force constants to given forces (9 atoms, 1,170 three-phonon q-points): 4.8 min on 16 vCPUs (AMD EPYC).", "Together these used 9.5 vCPU-hours."]}}